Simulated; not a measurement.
{"material": "amorphous Ta₃₈Ni₂₆B₂₂W₁₄", "family": "amorphous metals", "design": {"base": "Ta", "second": "Ni", "second_percent": 26, "third": "B", "third_percent": 22, "fourth": "W", "fourth_percent": 14}, "nominal_atomic_percent": {"B": 22.0, "Ni": 26.0, "Ta": 38.0, "W": 14.0}, "method": "One cell of this glass, which learned potentials quenched from the melt and DFT then relaxed. One cell's values scatter about the glass's. So fast a quench leaves more disorder than a real glass has, and the composition may really crystallise or unmix. VASP then calculated the cells in r²SCAN at one k-point, without spin. A cell counts as relaxed if no force is over 0.15 eV/Å. For the moduli, our DFT code relaxed the atoms of this cell further, to a tolerance of 0.01 eV/Å, in r²SCAN at one k-point, at VASP's volume and with spin treated as in VASP. No atom moved by more than 0.02 Å. Our DFT code then relaxed the atoms again under each of six strains, at ±1%. A cell gives no moduli if an atom then moves by over 0.15 Å. One k-point is coarse for a metal, so a finer mesh could move the moduli either way. The moduli are Voigt's averages, an upper bound. Neighbours are counted within the mean of their solid-angle shells (but within 0.4 Å of the sum of their covalent radii for a pair of B or P with B, Si, P or Ge), and their means are over the atoms. The mean bond length is over all those pairs. The check against measurements used each kind of bond's median instead, and not this mean. The formation energy is from the elements' crystals and molecules, whose runs had their own cutoff and k-meshes, with no correction.", "check_against_measurements": {"summary": "Against measurements on amorphous metals, this method's mean error, and its root-mean-square error in a change, were: density 3% high and 9% (31 cases); Young's modulus 9% low and 17% (58 cases, and 2 with no value). Over amorphous materials of all sorts, they were 1% high and 2% for 50 bond lengths, and 1% high and 13% for 53 coordination numbers. No formation energy or thermal conductivity was compared. Magnetisations were compared almost only for alloys rich in Fe, Co and Ni. The spins start parallel, so a dilute alloy can keep a moment here and really be no ferromagnet, as Co₄₅Y₅₅ did, with 0.12 T. Moduli for which DFT relaxed the atoms under strain, as here, weren't compared with measurements. In those that were, a learned potential proposed how the atoms shift, which relaxes them less fully, and so gives stiffer values. So this record's method is probably further below measured moduli, on average, than that comparison shows.", "properties": {"density": {"bar": "missed, with an error in a change of 9%, against a bar of 5.5% and 80% for predicting no change", "least_change_taken_as_resolved": "10%"}, "Young's modulus": {"bar": "unchecked", "least_change_taken_as_resolved": "22%"}}}, "atoms_in_the_cell": {"B": 22, "Ni": 26, "Ta": 38, "W": 14}, "density_g_per_cm3": 14.012, "youngs_modulus_gpa": 169.174, "mean_coordination": 11.78, "mean_bond_length_angstrom": 2.684, "formation_energy_ev_per_atom": -0.132, "bulk_modulus_gpa": 233.296, "shear_modulus_gpa": 61.333, "failures": [], "structure_from_the_learned_potential": {"cubic_cell_side_angstrom": 11.003, "positions_angstrom": {"B": [[2.138, 2.034, 3.983], [6.308, 6.127, 5.564], [7.192, 8.967, 6.264], [6.914, 6.52, 10.164], [9.027, 7.62, 3.247], [5.498, 3.28, 6.55], [5.903, 9.563, 0.437], [10.373, 2.361, 1.715], [2.803, 0.578, 3.014], [3.785, 10.749, 8.388], [4.209, 2.472, 0.052], [9.416, 1.768, 5.053], [9.12, 1.004, 1.921], [10.991, 7.733, 6.371], [3.094, 6.428, 5.088], [0.207, 6.848, 10.806], [2.621, 6.104, 8.857], [6.947, 2.772, 7.375], [10.433, 0.241, 5.184], [3.223, 3.428, 3.419], [8.55, 5.614, 7.725], [4.108, 6.04, 0.875]], "Ni": [[8.049, 8.888, 4.564], [5.317, 0.663, 9.701], [6.973, 4.673, 6.636], [4.549, 6.837, 2.734], [3.911, 10.285, 6.38], [9.129, 2.644, 3.294], [0.684, 5.339, 0.943], [10.483, 5.751, 7.209], [5.767, 1.176, 7.22], [4.27, 8.938, 1.724], [8.417, 7.519, 1.304], [6.269, 2.431, 0.157], [10.334, 4.367, 4.928], [1.886, 6.178, 6.947], [1.946, 8.402, 6.023], [5.835, 7.394, 0.756], [8.694, 0.221, 3.94], [0.767, 5.378, 9.497], [9.751, 3.95, 9.109], [7.304, 5.307, 0.702], [7.101, 3.746, 2.495], [4.517, 1.837, 3.476], [9.488, 9.798, 2.114], [7.937, 4.474, 4.484], [2.248, 0.849, 7.531], [4.259, 10.318, 3.694]], "Ta": [[7.063, 4.41, 9.191], [2.556, 5.506, 2.563], [8.514, 0.19, 6.557], [6.603, 7.02, 7.783], [8.706, 6.549, 5.47], [9.014, 8.314, 7.514], [2.905, 4.394, 10.575], [2.398, 7.412, 0.022], [8.647, 3.081, 0.447], [9.14, 3.326, 6.827], [10.687, 0.622, 0.213], [0.631, 7.694, 8.614], [0.576, 2.061, 5.806], [4.728, 2.923, 8.812], [9.191, 6.224, 9.949], [6.173, 9.859, 8.018], [6.885, 6.484, 3.156], [4.312, 5.29, 7.089], [0.243, 0.793, 3.083], [1.738, 3.614, 7.976], [6.787, 9.438, 2.526], [10.244, 8.854, 10.92], [5.147, 8.007, 5.273], [4.649, 0.466, 1.234], [10.585, 9.077, 4.486], [3.581, 8.124, 8.016], [2.545, 1.367, 10.014], [1.487, 10.046, 9.406], [7.892, 1.643, 9.12], [1.886, 10.112, 1.317], [10.863, 1.536, 8.547], [5.04, 4.5, 4.473], [9.398, 5.206, 2.499], [4.858, 3.969, 1.654], [2.598, 8.329, 3.557], [0.168, 7.574, 2.109], [3.698, 2.118, 5.871], [0.675, 6.414, 4.607]], "W": [[0.367, 3.227, 10.837], [0.7, 3.578, 3.041], [7.425, 8.641, 10.124], [6.884, 1.318, 2.57], [2.179, 4.264, 5.235], [1.923, 10.814, 4.933], [6.949, 2.255, 5.081], [6.162, 10.72, 5.086], [2.507, 2.251, 1.622], [4.779, 6.111, 9.75], [4.053, 9.52, 10.281], [9.342, 10.359, 9.049], [0.241, 10.076, 6.951], [7.651, 0.07, 0.359]]}}, "structure_relaxed_by_dft": {"cubic_cell_side_angstrom": 10.994, "positions_angstrom": {"B": [[2.132, 2.034, 3.983], [6.337, 6.158, 5.522], [7.199, 8.956, 6.25], [6.852, 6.496, 10.164], [9.042, 7.613, 3.256], [5.501, 3.297, 6.536], [5.9, 9.554, 0.428], [10.342, 2.407, 1.702], [2.808, 0.602, 2.98], [3.844, 10.75, 8.404], [4.205, 2.48, 0.112], [9.453, 1.788, 5.027], [9.114, 1.019, 1.914], [0.054, 7.727, 6.359], [3.098, 6.403, 5.012], [0.175, 6.859, 10.769], [2.561, 6.11, 8.827], [6.927, 2.753, 7.367], [10.472, 0.229, 5.169], [3.22, 3.441, 3.422], [8.541, 5.601, 7.713], [4.07, 6.086, 0.884]], "Ni": [[8.055, 8.888, 4.555], [5.365, 0.644, 9.721], [6.955, 4.684, 6.633], [4.549, 6.793, 2.771], [3.925, 10.281, 6.383], [9.092, 2.65, 3.277], [0.58, 5.355, 0.963], [10.484, 5.714, 7.191], [5.744, 1.158, 7.175], [4.278, 8.89, 1.74], [8.427, 7.567, 1.319], [6.245, 2.395, 0.155], [10.271, 4.317, 4.931], [1.89, 6.197, 6.894], [2.007, 8.4, 5.983], [5.83, 7.321, 0.766], [8.704, 0.24, 3.925], [0.759, 5.367, 9.546], [9.724, 3.955, 9.153], [7.387, 5.372, 0.721], [7.076, 3.745, 2.459], [4.491, 1.852, 3.486], [9.458, 9.752, 2.156], [7.893, 4.438, 4.48], [2.312, 0.882, 7.555], [4.265, 10.325, 3.673]], "Ta": [[7.007, 4.399, 9.184], [2.52, 5.484, 2.558], [8.58, 0.151, 6.542], [6.597, 7.02, 7.799], [8.726, 6.502, 5.448], [9.049, 8.285, 7.458], [2.929, 4.412, 10.573], [2.365, 7.434, 0.008], [8.63, 3.125, 0.429], [9.14, 3.314, 6.887], [10.697, 0.619, 0.223], [0.644, 7.701, 8.597], [0.597, 2.019, 5.847], [4.701, 2.846, 8.785], [9.135, 6.257, 9.913], [6.168, 9.841, 7.983], [6.903, 6.46, 3.153], [4.297, 5.284, 7.078], [0.218, 0.825, 3.099], [1.732, 3.646, 7.985], [6.777, 9.384, 2.534], [10.259, 8.876, 10.948], [5.077, 8.025, 5.294], [4.625, 0.438, 1.232], [10.575, 9.069, 4.481], [3.561, 8.125, 8.047], [2.541, 1.394, 9.991], [1.517, 10.059, 9.433], [7.855, 1.581, 9.111], [1.876, 10.072, 1.375], [10.85, 1.529, 8.551], [4.99, 4.565, 4.491], [9.392, 5.194, 2.502], [4.839, 4.01, 1.688], [2.602, 8.302, 3.529], [0.16, 7.579, 2.092], [3.688, 2.164, 5.858], [0.664, 6.404, 4.587]], "W": [[0.414, 3.211, 10.807], [0.689, 3.56, 3.075], [7.384, 8.621, 10.095], [6.876, 1.31, 2.576], [2.135, 4.267, 5.24], [1.966, 10.797, 4.882], [6.947, 2.236, 5.038], [6.177, 10.709, 5.044], [2.443, 2.286, 1.603], [4.745, 6.1, 9.703], [4.05, 9.513, 10.278], [9.382, 10.303, 9.052], [0.345, 10.088, 6.928], [7.661, 0.031, 0.405]]}}, "run_times": ["melt and quench on the learned potential PET-MAD-S 1.6, 6 runs (100 atoms): 3,791 to 5,206 s each on 4 vCPUs (Intel Xeon).", "tight r²SCAN relaxation in our DFT code, 6 runs (100 atoms): 45 to 128 s each on 16 vCPUs (AMD EPYC, Intel Xeon).", "r²SCAN relaxations in our DFT code at a strain of each sign, 15 runs (100 atoms): 94 to 314 s each on 16 vCPUs (AMD EPYC, Intel Xeon)."]}